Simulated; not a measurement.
{"formula": "CaIrSi2", "space_group": "Cmcm", "property": "orbital make-up of the electronic states", "method": {"name": "r²SCAN, with Löwdin's projections of the states", "program": "our DFT code", "known_error": "In our tests on 61 crystals, our DFT code and VASP agreed within 0.05 eV on a centre and 1 point on a share nine times in ten, but another choice of orbitals often changes a share by 10 to 60% of itself, and typically moves a centre by 0.1 eV, or by 0.3 for an early metal's d and 0.7 for a metal's p."}, "notes": ["Our DFT code projects the states on free atoms' orbitals, made orthogonal by Löwdin's method, and our own script averages over energy, so counts and shares are approximate.", "A shell's centre is the mean energy of the middle 80% of its filled states, over all its element's atoms, and its marks are the means around their 10% and 90% points. Its count includes its share of the bonds, so a formally empty shell has one too.", "Energies are from the Fermi level, and states are counted down to −12 eV, or −17 for Si 3p. A shell may have gaps between its marks, so its centre is a mean and needn't be a level. Weight in a distant band can pull a mark far out, and the centre too.", "Densities of states are of both spins, and are converged to about 5%, except beside narrow peaks and in dips. Those at the Fermi level are averaged over about 0.1 eV, so beside a steep edge they take in its tail.", "The rest of the states lies in shells that aren't named, such as most elements' outer s, or in no orbital, as between the atoms. Most metals' empty p shells aren't projected on, so their neighbours' counts and shares take in part of that weight.", "The empty d shell of Ca is projected on for the shares, and not for the counts.", "The d shell of Ca is wide enough to take in part of the neighbours' states, so its weight at the Fermi level can be too high.", "These states are calculated without spin–orbit coupling, which would split Ir 5d."], "caution": "The crystal's structure or ground state is in some doubt; see the notes after the results.", "structure": {"cell": {"a": 3.989, "b": 10.813, "c": 6.76}, "sites": [["Ca", "4c", 0, 0.0604, 0.25], ["Ir", "4c", 0, 0.7875, 0.25], ["Si", "8f", 0, 0.3331, 0.0538]], "relaxed_in": "r²SCAN", "starting_structure": "a calculated one from the Alexandria database"}, "values": {"filled_shells": {"Ir 5d": {"electrons_per_atom": 8.2, "centre_eV": -3.79, "lower_mark_eV": -6.5, "upper_mark_eV": -1.6}, "Si 3p": {"electrons_per_atom": 3.0, "centre_eV": -3.86, "lower_mark_eV": -7.9, "upper_mark_eV": -0.8}}, "states_at_the_fermi_level_per_eV_per_atom": 0.33, "mean_states_per_eV_per_atom_in_ranges_from_the_fermi_level": {"−1.5 to 0 eV": 0.39, "−0.3 to 0 eV": 0.31, "0 to 0.3 eV": 0.34, "0 to 1.5 eV": 0.3}, "shares_at_the_fermi_level_percent": {"Si 3p": 41, "Ir 5d": 24, "Ca 3d": 19, "the rest": 16}, "states_at_the_fermi_level_per_eV_per_atom_of_its_element": {"Ca 3d": 0.24, "Ir 5d": 0.32, "Si 3p": 0.27}}, "ground_state": {"method": "r²SCAN", "program": "our DFT code", "energy_above_hull_meV_per_atom": 75, "magnetic_order": "none"}, "notes_on_the_results": {"notes": ["Within 1.5 eV of the Fermi level the density of states, per eV and atom and averaged over about 0.1 eV, is highest (0.44) at −1.15 eV. Within 1.5 eV of the Fermi level it is lowest (0.25) at +1.00 eV.", "The remaining notes are on the crystal's structure and ground state.", "Another structure of this formula, one from OQMD in space group Cmcm too but with its atoms arranged differently, lies 56 meV per atom below the crystal."]}, "run_times": {"this_property": ["Our DFT code, r²SCAN single point with density of states, 2 runs (8 atoms, 600 k-points, 3,240-point k-mesh for the density of states): 11 to 23 s each on 16 vCPUs.", "Of these, the runs added for the analysis of the shells (methods run: r²SCAN) used 6.1 vCPU-minutes.", "Of these, the runs added for the analysis of the Fermi level (methods run: r²SCAN) used 2.9 vCPU-minutes.", "A calculation may also rest on runs that weren't added for it."]}}